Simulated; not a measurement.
{"formula": "Zr4GaAl", "space_group": "P4/mcc", "property": "orbital make-up of the electronic states", "method": {"name": "r²SCAN, with Löwdin's projections of the states", "program": "our DFT code", "known_error": "In our tests on 61 crystals, our DFT code and VASP agreed within 0.05 eV on a centre and 1 point on a share nine times in ten, but another choice of orbitals often changes a share by 10 to 60% of itself, and typically moves a centre by 0.1 eV, or by 0.3 for an early metal's d and 0.7 for a metal's p."}, "notes": ["Our DFT code projects the states on free atoms' orbitals, made orthogonal by Löwdin's method, and our own script averages over energy, so counts and shares are approximate.", "A shell's centre is the mean energy of the middle 80% of its filled states, over all its element's atoms, and its marks are the means around their 10% and 90% points. Its count includes its share of the bonds, so a formally empty shell has one too.", "Energies are from the Fermi level, and states are counted down to −17 eV. A shell may have gaps between its marks, so its centre is a mean and needn't be a level. Weight in a distant band can pull a mark far out, and the centre too.", "Densities of states are of both spins, and are converged to about 5%, except beside narrow peaks and in dips. Those at the Fermi level are averaged over about 0.1 eV, so beside a steep edge they take in its tail.", "The rest of the states lies in shells that aren't named, such as most elements' outer s, or in no orbital, as between the atoms. Most metals' empty p shells aren't projected on, so their neighbours' counts and shares take in part of that weight."], "structure": {"cell": {"a": 6.758, "c": 5.436}, "sites": [["Zr", "8m", 0.1504, 0.345, 0], ["Ga", "2a", 0, 0, 0.25], ["Al", "2c", 0.5, 0.5, 0.25]], "relaxed_in": "r²SCAN", "starting_structure": "a calculated one from the Alexandria database"}, "values": {"filled_shells": {"Zr 4d": {"electrons_per_atom": 3.0, "centre_eV": -1.03, "lower_mark_eV": -3.3, "upper_mark_eV": -0.2}, "Ga 4s": {"electrons_per_atom": 1.1, "centre_eV": -6.29, "lower_mark_eV": -8.0, "upper_mark_eV": -2.5}, "Ga 4p": {"electrons_per_atom": 2.5, "centre_eV": -1.95, "lower_mark_eV": -5.3, "upper_mark_eV": -0.4}, "Al 3p": {"electrons_per_atom": 2.4, "centre_eV": -1.89, "lower_mark_eV": -4.8, "upper_mark_eV": -0.3}}, "states_at_the_fermi_level_per_eV_per_atom": 0.86, "mean_states_per_eV_per_atom_in_ranges_from_the_fermi_level": {"−1.5 to 0 eV": 1.35, "−0.3 to 0 eV": 1.34, "0 to 0.3 eV": 0.78, "0 to 1.5 eV": 0.58}, "shares_at_the_fermi_level_percent": {"Zr 4d": 76, "Al 3p": 7, "Ga 4p": 6, "the rest": 10}, "states_at_the_fermi_level_per_eV_per_atom_of_its_element": {"Zr 4d": 0.98, "Ga 4s": 0.021, "Ga 4p": 0.32, "Al 3p": 0.39}}, "ground_state": {"method": "r²SCAN", "program": "our DFT code", "energy_above_hull_meV_per_atom": 23, "magnetic_order": "none"}, "notes_on_the_results": {"notes": ["Within 1.5 eV of the Fermi level the density of states, per eV and atom and averaged over about 0.1 eV, is highest (1.94) at −0.70 eV. It stays above half of that from −1.13 to −0.08 eV. Within 1.5 eV of the Fermi level it is lowest (0.38) at +0.65 eV."]}, "run_times": {"this_property": ["Our DFT code, r²SCAN single point with density of states (12 atoms, 252 k-points, 1,200-point k-mesh for the density of states): 21 s on 16 vCPUs (AMD EPYC)."]}}